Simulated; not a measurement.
{"formula": "CoSnAs", "space_group": "Pmn2_1", "property": "magnetic ground state among collinear orders", "method": {"name": "r²SCAN", "program": "dft", "known_error": "On metals of V to Ni other than oxides and halides in our tests, it told rightly whether a magnet has a net moment or is an antiferromagnet in 82 of 96, made strong magnets' net moments 14% too large on average, and gave moments to 13 of 22 that have no magnetic order. Its competing phases and elements may have used any of our builds. Put on one zero, their energies agreed within 0.13 meV per atom in nine of ten, but about one magnetic run in fifty ended in another state."}, "notes": ["The moments are spins alone, and a site's is that within a sphere whose radius is about 0.4 of its atom's shortest bond.", "The values with spin–orbit coupling rest on a further run, with no atom moved and the spins started along c. All the others leave it out.", "r²SCAN puts the magnetic metals Cr, Fe and Co too low in energy beside many of their compounds, so one that has been made can seem unstable, most of all where that element is among its competing phases. r²SCAN puts grey tin, the reference for Sn, about 0.1 eV per atom too far below white tin, the metal (against the real difference in Mehl et al., arXiv:2010.07168). So a metal's formation energy can be about 0.1 eV too high for each Sn atom, as our fit to measured intermetallics also finds, with a wide scatter. That changes its energy above the hull only where elemental Sn is a competing phase.", "Plain r²SCAN's moments in the antiferromagnetic metals that we tested were about right where the measured ones are large, but 1 to 2 μB too high where those are about 2 μB or less. Plain r²SCAN also gives moments, small or large, to many metals that have no magnetic order."], "caution": "Some of these results are doubtful; see the notes after them.", "values": {"magnetic_order": "antiferromagnetic", "kind_of_order_is_decided_in_this_method": false, "net_moment_μB_per_formula_unit": 0.0, "site_moments_μB": {"Co": [0.68, -0.68]}, "with_spin_orbit": {"sizes_of_spin_moments_μB": {"Co": 0.67}}, "without_it_on_the_same_k_points": {"sizes_of_spin_moments_μB": {"Co": 0.68}}, "list_of_orders": [{"order": "spins opposed in half of the Co–Co pairs at 4.18 Å, half at 4.73 Å and none at 5.58 Å", "energy_meV_per_magnetic_atom": -4.9}, {"order": "the ground state's order (spins opposed in all of the Co–Co pairs at 4.18 Å, all at 4.73 Å and none at 5.58 Å)", "energy_meV_per_magnetic_atom": -4.9}, {"order": "spins opposed in half of the Co–Co pairs at 4.18 Å, half at 4.73 Å and all at 5.58 Å", "energy_meV_per_magnetic_atom": -3.5}, {"order": "spins opposed in half of the Co–Co pairs at 4.18 Å, half at 4.73 Å and half at 5.58 Å", "energy_meV_per_magnetic_atom": -3.4}, {"order": "parallel spins", "energy_meV_per_magnetic_atom": 0}]}, "structure": {"cell": {"a": 3.104, "b": 5.466, "c": 6.273}, "sites": [["Co", "2a", 0, 0.2093, 0], ["Sn", "2a", 0, 0.4378, 0.3634], ["As", "2a", 0, 0.056, 0.649]], "relaxed_in": "r²SCAN", "starting_structure": "a calculated one from the Alexandria database"}, "ground_state": {"method": "r²SCAN", "program": "dft", "energy_above_hull_meV_per_atom": 86}, "notes_on_the_results": {"notes": ["By their coarse meshes of k-points, the list's energies can be several meV off.", "Another structure of this formula, one from Alexandria in space group P2_1/c, lies 20 meV per atom below the crystal.", "The magnetic order is undecided, since the lowest states are too close to rank with confidence. One of them has a net moment of 0.5 μB per formula unit, and the values are for another. Spins are parallel out to 3.10 Å, and opposed in all of the Co–Co pairs at 4.18 Å and in all at 4.73 Å. The spins form alternating (001) layers, 3.1 Å apart.", "This is the lowest state found from 14 collinear starts. The list's distances and energies, per Co, are from rougher runs with fewer k-points, on the structure relaxed from parallel spins. With the two compared states relaxed and with the full k-points, this state lies 3.9 meV per Co below parallel spins. The list leaves out further states, from −1.5 up."]}}